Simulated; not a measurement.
{"formula": "Sn4AsSeS2", "space_group": "P2/m", "property": "electric field gradients and quadrupole couplings", "method": {"name": "r²SCAN+rVV10", "program": "dft", "known_error": "In our tests on 74 crystals, 83 quadrupole couplings of various elements lay typically 10% from the measured ones, and within 25% four times in five, though small ones can be far off."}, "notes": ["The gradients are for atoms at rest. Vzz is the tensor's principal value of largest size. A coupling is the size of eQVzz/h, for the isotope's tabulated quadrupole moment Q (Stone, IAEA, INDC(NDS)-0833, 2021). A site's number counts its element's sites in the structure's order.", "Spin–orbit coupling is left out, which can move the gradients at and beside Sn. In our tests it moved some heavy elements' by next to nothing, and Bi's in Bi₂Se₃ by over half."], "caution": "Some of these results are doubtful; see the notes after them.", "values": {"sites": {"Sn1": {"Vzz_1e21_V_per_m2": -7.35, "asymmetry": 0.01}, "Sn2": {"Vzz_1e21_V_per_m2": 7.74, "asymmetry": 0.2}, "As": {"Vzz_1e21_V_per_m2": 2.41, "asymmetry": 0.13, "Vzz_axis": "at 47° to its shortest bond (to Sn)", "isotope": "75As", "quadrupole_coupling_size_MHz": 18.1, "highest_NQR_line_MHz": 9.08}, "Se": {"Vzz_1e21_V_per_m2": 1.74, "asymmetry": 0.63}, "S1": {"Vzz_1e21_V_per_m2": -0.92, "asymmetry": 0.15, "isotope": "33S", "quadrupole_coupling_size_MHz": 1.54, "highest_NQR_line_MHz": 0.775}, "S2": {"Vzz_1e21_V_per_m2": -1.32, "asymmetry": 0.01, "isotope": "33S", "quadrupole_coupling_size_MHz": 2.22, "highest_NQR_line_MHz": 1.11}}}, "structure": {"cell": {"a": 7.087, "b": 4.097, "c": 7.141, "beta": 109.63}, "sites": [["Sn", "2m", 0.2554, 0, 0.7579], ["Sn", "2n", 0.2495, 0.5, 0.2434], ["As", "1a", 0, 0, 0], ["Se", "1f", 0, 0.5, 0.5], ["S", "1e", 0.5, 0.5, 0], ["S", "1g", 0.5, 0, 0.5]], "relaxed_in": "r²SCAN+rVV10", "starting_structure": "a calculated one from the Alexandria database"}, "ground_state": {"method": "r²SCAN+rVV10", "program": "dft", "energy_above_hull_meV_per_atom": 90, "magnetic_order": "none"}, "notes_on_the_results": {"notes": ["At As, a coarser mesh of k-points changes the gradient by 8%.", "By Löwdin's projections, As's p orbital along the axis of Vzz holds 1.21 electrons, and the two across it 1.25 each on average. These counts move charge from anions to cations, so they compare only between sites with like neighbours, and to about 0.03 electron. In our tests an imbalance of under 0.2 electron followed the gradient poorly.", "At Sn1, Sn2, Se, S1 and S2, a coarser mesh of k-points may change the gradient by up to a quarter, or by 0.04 × 10²¹ V/m² where it is small."]}, "run_times": {"this_property": ["r²SCAN+rVV10 single point with electric field gradients, 2 runs (8 atoms): 18 s (960 k-points) and 22 s (1,920 k-points) on 16 vCPUs (AMD EPYC).", "r²SCAN+rVV10 single point (8 atoms, 432 k-points): 14 s on 16 vCPUs (AMD EPYC).", "Together these used 14 vCPU-minutes."]}}